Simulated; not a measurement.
{"formula": "Ag3PuCl2F6", "space_group": "C2/m", "property": "magnetic ground state among collinear orders", "method": {"name": "r²SCAN+U (U = 1 eV on Pu)", "program": "dft", "known_error": "Our tests don't give its error for the magnetic order of a compound of Np or Pu, and it can choose the wrong order, or give one to a crystal that really has none."}, "notes": ["The moments are spins alone, and a site's is that within a sphere whose radius is about 0.4 of its atom's shortest bond.", "A label such as Ag1 counts that element's sites, in the structure's order.", "The values with spin–orbit coupling rest on a further run, with no atom moved and the spins started along c. All the others leave it out. A small change in an actinide's spin doesn't show that the coupling matters little.", "The polarisation is averaged over about 0.1 eV.", "The moments on plutonium are the spins alone, without the orbital moment, which opposes the spin and is usually as large or larger. The real moments on plutonium, and their order, may be quite different, or they may vanish.", "The ground state's two gaps alone don't show whether spin–orbit coupling has inverted the bands."], "caution": "Some of these results are doubtful; see the notes after them.", "structure": {"cell": {"a": 13.687, "b": 7.112, "c": 4.723, "beta": 91.61}, "sites": [["Ag", "2a", 0, 0, 0], ["Ag", "4f", 0.25, 0.25, 0.5], ["Pu", "2d", 0, 0.5, 0.5], ["Cl", "4i", 0.1768, 0, 0.2028], ["F", "4i", 0.3735, 0, 0.7313], ["F", "8j", 0.0614, 0.2863, 0.7484]], "relaxed_in": "r²SCAN+U (U = 1 eV on Pu)", "starting_structure": "a calculated one from the Alexandria database"}, "values": {"magnetic_order": "ferromagnetic", "kind_of_order_is_decided_in_this_method": false, "net_moment_μB_per_formula_unit": 3.01, "magnetisation_T": 0.15, "site_moments_μB": {"Ag1": -0.06, "Pu": 2.82}, "with_spin_orbit": {"sizes_of_spin_moments_μB": {"Pu": 2.64}, "net_spin_moment_μB_per_formula_unit": 2.85}, "without_it_on_the_same_k_points": {"sizes_of_spin_moments_μB": {"Pu": 2.83}, "net_spin_moment_μB_per_formula_unit": 3.01}, "list_of_orders": [{"order": "parallel spins", "energy_meV_per_magnetic_atom": 0}, {"order": "spins opposed in none of the Pu–Pu pairs at 4.72 Å, none at 7.11 Å and all at 7.71 Å", "energy_meV_per_magnetic_atom": 0.3}, {"order": "spins opposed in all of the Pu–Pu pairs at 4.72 Å, none at 7.11 Å and none at 7.71 Å", "energy_meV_per_magnetic_atom": 1.1}, {"order": "spins opposed in none of the Pu–Pu pairs at 4.72 Å, all at 7.11 Å and half at 7.71 Å", "energy_meV_per_magnetic_atom": 1.2}]}, "ground_state": {"method": "r²SCAN+U", "program": "dft", "energy_above_hull_meV_per_atom": 103}, "notes_on_the_results": {"notes": ["By their coarse meshes of k-points, the list's energies can be several meV off.", "The magnetic order is undecided, since the lowest states are too close to rank with confidence. One of them has opposed spins and no net moment, and the values are for another.", "This is the lowest state found from 18 collinear starts. The list's distances and energies, per Pu, are from rougher runs with fewer k-points, on the structure relaxed from parallel spins. With the full k-points, and relaxed only where that promised a gain, the best other state lies 0.2 meV per Pu higher. The list leaves out further states, from +1.5 up.", "The electrons with a U may settle in several states, and this is the lowest that a search found in this cell. A run that starts from free atoms' orbitals, with high parallel spins, ends instead in another metallic state. Before DFT's relaxation, which may have begun from a structure that a learned potential had relaxed, that lies 9 meV per atom above the lowest state that a search of the orbitals finds.", "The minority spin has a gap of 0.59 eV, with the Fermi level within 0.05 eV of its lower edge.", "The crystal comes out as a metal with its U, which suits insulators: a U favours moments, and an order of charges or orbitals that would open a gap can be missed."]}}